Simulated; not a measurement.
{"formula": "BaMg2Ge2", "space_group": "I4/mmm", "property": "electron–phonon coupling and superconductivity", "method": {"name": "Harmonic phonons and their coupling to the electrons by linear response in r²SCAN, without spin–orbit coupling, and then the isotropic Eliashberg equations, with an assumed μ* of 0.13, the conventional value (arXiv:cond-mat/9604124), which we take at the phonons' root mean square energy", "program": "dft", "known_error": "In our tests on 39 superconductors it gave 0.3 to 5.5 times the measured transition temperature, and typically 1.3 times, on 20 its λ was typically 1.5 times the value inferred from experiment, and a few metals that hardly superconduct, or don't, got transitions of up to 12 K."}, "notes": ["The mesh of phonons stands for a supercell 11 Å wide. The electrons' smearing of 0.4 eV, with which the phonons were calculated, can hide a weak charge-density wave. For the sums over the Fermi surface, the phonons and their coupling were interpolated onto a much denser mesh.", "A transition temperature of zero means that none was found down to 0.1 K."], "caution": "Some of these results are doubtful; see the notes after them.", "structure": {"cell": {"a": 4.666, "c": 11.353}, "sites": [["Ba", "2a", 0, 0, 0], ["Mg", "4d", 0, 0.5, 0.25], ["Ge", "4e", 0, 0, 0.3839]], "relaxed_in": "r²SCAN", "starting_structure": "a measured one from the Crystallography Open Database"}, "values": {"electron_phonon_coupling_lambda": 0.22, "lambda_by_the_element_that_moves": {"Ba": 0.05, "Mg": 0.04, "Ge": 0.13}, "three_lowest_branches_share_of_lambda_percent": 25, "most_strongly_coupled_share_of_the_zone_that_gives_half_of_lambda_percent": 19, "superconducting_temperature_K": 0.0, "superconducting_temperature_at_other_mu_star_K": {"0.10": 0, "0.16": 0}, "superconducting_temperature_anisotropic_K": 0.0, "sommerfeld_coefficient_with_phonon_enhancement_mJ_per_K2_per_mol_of_formula_units": 2.3, "states_of_both_spins_at_fermi_level_per_eV_per_atom": 0.16, "plasma_energy_eV": 1.9, "root_mean_square_fermi_speed_1e6_m_per_s": 0.47, "coupling_weighted_logarithmic_mean_phonon_energy_meV": 13, "coupling_weighted_root_mean_square_phonon_energy_meV": 16, "lambda_times_mean_square_phonon_energy_meV2": 56, "phonon_energy_below_which_half_of_lambda_lies_meV": 11, "highest_phonon_energy_meV": 34}, "ground_state": {"method": "r²SCAN", "program": "dft", "energy_above_hull_meV_per_atom": 0, "magnetic_order": "none"}, "notes_on_the_results": {"notes": ["The density of states is averaged over much less than 0.1 eV, and a mean over that range differs from it.", "With an eighth of the points on the mesh for the Fermi surface, λ comes out 6% higher. That is usually mostly the coarser mesh's own error, and no error bar. The full mesh's density of states is within 3% of the converged one. The phonons' own mesh wasn't refined. The phonons were calculated directly at none of the wavevectors that would double the primitive cell, so an instability there could be missed."]}, "run_times": {"this_property": ["r²SCAN single point, 2 runs (5 atoms): 5 s (75 k-points) and 10 s (864 k-points) on 4 vCPUs (AMD EPYC).", "r²SCAN relaxation (5 atoms, 288 k-points, 3 steps): 10 s on 4 vCPUs (AMD EPYC).", "r²SCAN DFPT electron–phonon coupling with its ground state, Boltzmann resistivity and Eliashberg equations (5 atoms, 243 k-points, 9-point q-mesh, 4,608-point fine k- and q-mesh): 15 min on 16 vCPUs (AMD EPYC).", "Together these used 4.1 vCPU-hours."]}}